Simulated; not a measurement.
{"formula": "Co12Ge4C", "space_group": "P4/mmm", "property": "band gap", "method": {"name": "HSE06, without phonons or spin–orbit coupling", "program": "dft", "known_error": "In our tests HSE06 closed several narrow gaps, of up to 0.3 eV, and an optical one of 0.75 eV. A zero can also be false where the real crystal has a lower symmetry."}, "notes": ["The remaining notes are on the crystal's structure and ground state.", "r²SCAN puts the magnetic metals Cr, Fe and Co too low in energy beside many of their compounds, so one that has been made can seem unstable, most of all where that element is among its competing phases.", "r²SCAN can give a metal moments that are too large, or that the real one lacks, and can choose the wrong order."], "caution": "The crystal's structure or ground state is in some doubt; see the notes after the results.", "values": {"band_gap_eV": 0.0}, "structure": {"cell": {"a": 3.865, "c": 12.693}, "sites": [["Co", "2e", 0, 0.5, 0.5], ["Co", "2f", 0, 0.5, 0], ["Co", "2g", 0, 0, 0.1444], ["Co", "2g", 0, 0, 0.3809], ["Co", "4i", 0, 0.5, 0.2634], ["Ge", "2h", 0.5, 0.5, 0.1369], ["Ge", "2h", 0.5, 0.5, 0.381], ["C", "1a", 0, 0, 0]], "relaxed_in": "r²SCAN", "starting_structure": "a calculated one from the Alexandria database"}, "ground_state": {"method": "r²SCAN", "program": "dft", "energy_above_hull_meV_per_atom": 132, "band_gap_eV": 0.0, "magnetic_order": "ferrimagnetic", "kind_of_order_is_decided_in_this_method": false}, "notes_on_the_results": {"notes": ["Neither spin has a gap at the Fermi level in HSE06.", "The remaining notes are on the crystal's structure and ground state.", "The magnetic order is undecided, since the lowest states are too close to rank with confidence."]}, "run_times": {"this_property": ["HSE06 single point with band energies (17 atoms, 147 k-points, bands at 11 k-points, spin-polarised): 4.8 min on 16 vCPUs (Intel Xeon).", "HSE06 single point (17 atoms, 147 k-points, spin-polarised): 2.6 min on 16 vCPUs (Intel Xeon).", "Together these used 2.0 vCPU-hours."]}}